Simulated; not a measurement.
{"formula": "Sr7CaCo3Fe5O24", "space_group": "Cm", "property": "relaxed structure and formation energy", "method": {"name": "r²SCAN+U (U = 2.3 eV on Co and 2.5 eV on Fe)", "program": "dft", "known_error": "On oxides and halides with a U in our tests, it missed measured formation enthalpies by 0.03 eV per atom and volumes by 1% on average. Its competing phases and elements may have used any of our builds. Put on one zero, their energies agreed within 0.13 meV per atom in nine of ten, but about one magnetic run in fifty ended in another state."}, "notes": ["A learned potential took the relaxation's first steps, and DFT finished it. No distortion of lower symmetry was looked for, except any that an order of spins or orbitals brings, so the crystal may be unstable against one.", "The hull is built from a list of measured and predicted phases of these elements, in the same method. Most of those were relaxed by a learned potential and then loosely by DFT, which in a few left the potential's cell as it was.", "The energies of the metals with a U, and of O₂, F₂ and Cl₂, each have a shift that is fitted to measured formation enthalpies.", "The states at the Fermi level are averaged over about 0.1 eV.", "A label such as Sr1 counts that element's sites, in the structure's order.", "The formation energy is relative to fcc Sr (ferromagnetic in r²SCAN, unlike the real metal; the moments lower that metal by about 8 meV per Sr atom), fcc Ca, Co's fitted energy, Fe's fitted energy and O₂'s fitted energy.", "r²SCAN+U can choose the wrong magnetic order, or give one to a crystal that really has none."], "caution": "Some of these results are doubtful; see the notes after them.", "values": {"formation_energy_eV_per_atom": -2.102, "energy_above_hull_meV_per_atom": 33, "band_gap_eV": 0.0, "states_at_fermi_level_per_eV_per_atom": 0.11, "unenhanced_sommerfeld_coefficient_mJ_per_K2_per_mol_of_atoms": 0.27, "density_g_per_cm3": 5.47, "volume_Å3_per_atom": 11.32, "magnetic_order": "ferromagnetic", "kind_of_order_is_decided_in_this_method": true, "net_moment_μB_per_formula_unit": 29.01, "dimensions_of_bonding": 3, "is_polar": true, "nearest_neighbours_Å": {"Co–O": 1.79, "Fe–O": 1.84, "Ca–O": 2.6, "Sr–O": 2.67}, "neighbours": {"Sr1, Sr2, Sr3, Sr4 and Sr5": "12 O at 2.67 to 2.78 Å [SrO₁₂ cuboctahedron]", "Ca": "12 O at 2.60 to 2.79 Å [CaO₁₂ cuboctahedron]", "Co1": "6 O (2 at 1.79 to 1.80 and 4 at 2.02 to 2.05 Å, the nearest two 180° apart) [CoO₆ octahedron, uneven bonds]", "Co2": "6 O at 1.80 to 2.01 Å [CoO₆ octahedron, uneven bonds]", "Fe1": "6 O at 1.88 to 2.07 Å [FeO₆ octahedron, uneven bonds]", "Fe2, Fe3 and Fe4": "6 O at 1.84 to 1.96 Å [FeO₆ octahedron]", "O1, O12 and O13": "1 Co at 1.80 to 2.01 Å, 1 Fe at 1.85 to 2.07 Å (Co–O–Fe 179°) and 4 Sr at 2.69 to 2.75 Å", "O2, O5 and O14": "1 Co at 1.79 to 1.99 Å, 1 Fe at 1.84 to 2.04 Å (Co–O–Fe 178 to 179°), 3 Sr at 2.69 to 2.78 Å and 1 Ca at 2.61 to 2.79 Å", "O3, O6 and O9": "2 Fe at 1.88 to 1.94 Å (178 to 180° apart), 1 Ca at 2.60 to 2.77 Å and 3 Sr at 2.69 to 2.75 Å", "O4, O8 and O10": "2 Fe at 1.89 to 1.96 Å (179 to 180° apart) and 4 Sr at 2.67 to 2.75 Å", "O7": "2 Co at 1.81 and 2.05 Å (180° apart) and 4 Sr (2 at 2.72, 1 at 2.73 and 1 at 2.74 Å)", "O11": "2 Co at 1.80 and 2.02 Å (179° apart), 3 Sr (1 at 2.72, 1 at 2.73 and 1 at 2.74 Å) and 1 Ca at 2.74 Å"}, "shortest_distances_of_other_pairs_Å": {"Ca–Fe": 3.23, "Sr–Fe": 3.3, "Ca–Co": 3.31, "Sr–Co": 3.31, "Sr–Ca": 3.75, "Sr–Sr": 3.8, "Co–Co": 3.82, "Fe–Fe": 3.82, "Co–Fe": 3.83}, "lowest_mixture_of_other_formulas": [{"formula": "Sr4Fe3O10", "space_group": "I4/mmm", "share_of_atoms": 0.425, "formation_energy_eV_per_atom": -2.356, "structure_is_from": "Alexandria"}, {"formula": "SrCo3O6", "space_group": "C2", "share_of_atoms": 0.25, "formation_energy_eV_per_atom": -1.619, "structure_is_by_analogy": true}, {"formula": "SrFeO3", "space_group": "Pm-3m", "share_of_atoms": 0.25, "formation_energy_eV_per_atom": -2.236, "structure_is_from": "the Materials Project"}, {"formula": "CaO2", "space_group": "C2/c", "share_of_atoms": 0.075, "formation_energy_eV_per_atom": -2.259, "structure_is_from": "OQMD"}], "energy_above_that_mixture_meV_per_atom": 33}, "structure": {"cell": {"a": 10.854, "b": 10.851, "c": 7.692, "beta": 89.98}, "sites": [["Sr", "2a", -0.0051, 0, -0.0001], ["Sr", "2a", -0.0053, 0, 0.4975], ["Sr", "2a", 0.5, 0, 0], ["Sr", "4b", 0.2479, 0.2522, 0.4976], ["Sr", "4b", 0.2475, 0.2526, 0], ["Ca", "2a", 0.5068, 0, 0.4968], ["Co", "2a", 0.2487, 0, 0.2493], ["Co", "4b", 0.4976, 0.2492, 0.2496], ["Fe", "2a", 0.2484, 0, 0.7472], ["Fe", "2a", 0.7471, 0, 0.2495], ["Fe", "2a", 0.7471, 0, 0.7484], ["Fe", "4b", 0.4975, 0.249, 0.748], ["O", "2a", 0.2471, 0, 0.0159], ["O", "2a", 0.2502, 0, 0.482], ["O", "2a", 0.746, 0, 0.5011], ["O", "2a", 0.7456, 0, -0.0031], ["O", "4b", 0.1242, 0.3797, 0.254], ["O", "4b", 0.1221, 0.3775, 0.745], ["O", "4b", 0.115, 0.1329, 0.2502], ["O", "4b", 0.125, 0.1232, 0.7469], ["O", "4b", 0.3712, 0.122, 0.7481], ["O", "4b", 0.3713, 0.3757, 0.749], ["O", "4b", 0.3809, 0.1313, 0.2495], ["O", "4b", 0.3687, 0.3779, 0.2484], ["O", "4b", 0.4987, 0.2493, -0.0116], ["O", "4b", 0.4968, 0.247, 0.5087]], "relaxed_in": "r²SCAN+U (U = 2.3 eV on Co and 2.5 eV on Fe)", "before_relaxation": {"source": "a calculated one from the Materials Project", "space_group": "Cm", "cell": {"a": 10.979, "b": 10.982, "c": 7.768, "beta": 90.01}, "sites": [["Sr", "2a", 0, 0, 0], ["Sr", "2a", 0.0001, 0, 0.4959], ["Sr", "2a", 0.4969, 0, 0.0001], ["Sr", "4b", 0.2485, 0.2484, 0.4958], ["Sr", "4b", 0.2485, 0.2484, 0], ["Ca", "2a", 0.4969, 0, 0.4961], ["Co", "2a", 0.2492, 0, 0.2483], ["Co", "4b", 0.4984, 0.2495, 0.2484], ["Fe", "2a", 0.2491, 0, 0.747], ["Fe", "2a", 0.7475, 0, 0.2484], ["Fe", "2a", 0.7479, 0, 0.7473], ["Fe", "4b", 0.4985, 0.2494, 0.7471], ["O", "2a", 0.2492, 0, 0.0081], ["O", "2a", 0.2505, 0, 0.4878], ["O", "2a", 0.7462, 0, 0.4951], ["O", "2a", 0.748, 0, 0.0007], ["O", "4b", 0.1183, 0.3723, 0.2504], ["O", "4b", 0.122, 0.3758, 0.7456], ["O", "4b", 0.1235, 0.1254, 0.2485], ["O", "4b", 0.1246, 0.1244, 0.7476], ["O", "4b", 0.3738, 0.123, 0.7454], ["O", "4b", 0.3736, 0.3745, 0.7474], ["O", "4b", 0.3749, 0.1237, 0.2505], ["O", "4b", 0.3774, 0.3708, 0.2482], ["O", "4b", 0.4984, 0.2497, 0.0013], ["O", "4b", 0.4985, 0.2474, 0.4945]]}}, "notes_on_the_results": {"notes": ["Through its 12 O, Sr1 shares faces with 6 Sr, 3 Co and 5 Fe, and corners with 12 Sr. Through their 12 O, Sr2 and Sr5 each share faces with 6 Sr, 3 Co and 5 Fe, and corners with 8 Sr and 4 Ca. Through their 12 O, Sr3 and Sr4 each share faces with 4 Sr, 2 Ca, 3 Co and 5 Fe, and corners with 12 Sr. Through its 12 O, Ca shares faces with 6 Sr, 3 Co and 5 Fe, and corners with 12 Sr. Through its 6 O, Co1 shares faces with 7 Sr and 1 Ca, and corners with 4 Co (Co–O–Co 179 to 180°) and 2 Fe. Through its 6 O, Co2 shares faces with 7 Sr and 1 Ca, and corners with 2 Co (Co–O–Co 179 to 180°) and 4 Fe. Through their 6 O, Fe1 and Fe4 each share faces with 7 Sr and 1 Ca, and corners with 2 Co and 4 Fe (Fe–O–Fe 178 to 180°). Through its 6 O, Fe2 shares faces with 7 Sr and 1 Ca, and corners with 4 Co and 2 Fe (Fe–O–Fe 179°). Through its 6 O, Fe3 shares faces with 7 Sr and 1 Ca, and corners with 6 Fe (Fe–O–Fe 178 to 180°).", "No other structure of this formula was found to lie lower.", "Occupations of the d shells' natural orbitals, out of 1 for each spin, with U = 2.3 eV on Co and 2.5 eV on Fe: Co1, majority 1.00 × 3, 0.96, 0.86 and minority 0.98, 0.37, 0.30 × 2, 0.18; Co2, majority 1.00 × 3, 0.93, 0.83 and minority 0.99, 0.39, 0.30, 0.27, 0.22; Fe1, majority 1.00 × 3, 0.94, 0.83 and minority 0.30, 0.23, 0.18 × 2, 0.17; Fe2, majority 1.00 × 3, 0.84, 0.79 and minority 0.33, 0.29, 0.21, 0.19 × 2. Other sites are left out.", "The electrons with a U may settle in several states, and this is the lowest that a search found in this cell.", "The crystal comes out as a metal with its U, which suits insulators: a U favours moments, and an order of charges or orbitals that would open a gap can be missed."]}, "run_times": {"relaxation_and_ground_state": ["The learned potential PET-OMat, first guess at the structure, which DFT may not use (40 atoms): 9 s on 4 vCPUs (Intel Xeon).", "r²SCAN+U single point, 75 runs: from 22 s (40 atoms, 18 k-points, spin-polarised, light settings) to 8.7 min (80 atoms, 100 k-points, spin-polarised) on 16 vCPUs, summing to 92 min.", "r²SCAN+U search for the lowest filling of the orbitals, 2 runs (40 atoms, 8 k-points, spin-polarised, light settings): 4.9 to 7.1 min each on 16 vCPUs (AMD EPYC).", "r²SCAN+U search for the lowest filling of the orbitals (40 atoms, 8 k-points, spin-polarised, light settings): 74 s on 4 vCPUs (AMD EPYC).", "r²SCAN+U relaxation, 5 runs (spin-polarised): from 3.1 min (40 atoms, 96 k-points, 7 steps) to 15 min (80 atoms, 50 k-points, 11 steps) on 16 vCPUs, summing to 34 min.", "r²SCAN+U single point with band energies, 2 runs (40 atoms, 200 k-points, spin-polarised): 2.7 min (bands at 13 k-points) and 6.5 min (bands at 131 k-points) on 16 vCPUs (AMD EPYC).", "Together these used 39 vCPU-hours."]}}